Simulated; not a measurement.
{"formula": "SrFeRhO6", "space_group": "P312", "property": "magnetic ordering temperature, exchange couplings and magnons", "method": {"name": "r²SCAN linear response, with a classical Monte Carlo", "program": "The DFT code and UppASD 6.0.2"}, "notes": ["The spins are turned slightly, with all the electrons free to relax, and the energy is mapped on E = −Σ J e·e over pairs of unit vectors, so a positive J favours parallel spins.", "The magnons are from linear spin-wave theory without anisotropy.", "The response leaves out the U with which the crystal was relaxed.", "The Curie–Weiss temperature is much rougher than an ordering temperature, and can have the wrong sign where couplings compete.", "A coupling's neighbours are the number of such pairs that an atom of its first site has, on average.", "The remaining notes are on the crystal's structure and ground state.", "r²SCAN+U can choose the wrong magnetic order, or give one to a crystal that really has none."], "caution": "Some of these results are doubtful; see the notes after them.", "structure": {"cell": {"a": 5.058, "c": 5.317}, "sites": [["Sr", "1a", 0, 0, 0], ["Fe", "1d", "1/3", "2/3", 0.5], ["Rh", "1f", "2/3", "1/3", 0.5], ["O", "6l", 0.0121, 0.3897, 0.6983]], "relaxed_in": "r²SCAN+U (U = 2.5 eV on Fe)", "starting_structure": "a calculated one from the Alexandria database"}, "values": {"neel_temperature_K": 143, "mean_field_temperature_K": 327, "curie_weiss_temperature_K": -413, "model_keeps_the_order": true, "magnon_bandwidth_meV": 73, "fastest_magnon_speed_km_per_s": 12, "slowest_magnon_speed_km_per_s": 5.3, "mean_spins_with_what_they_induce_μB": {"Fe": 2.8, "Rh": 1.79}, "chief_couplings": [{"pair": "Fe–Rh", "distance_Å": 2.92, "neighbours": 3, "spins": "opposed", "J_meV": -31.4}, {"pair": "Fe–Rh", "distance_Å": 5.84, "neighbours": 3, "spins": "opposed", "J_meV": -1.6}, {"pair": "Fe–Fe", "distance_Å": 5.06, "neighbours": 6, "spins": "parallel", "J_meV": -1.5}, {"pair": "Fe–Fe", "distance_Å": 5.32, "neighbours": 2, "spins": "opposed", "J_meV": -1.7}, {"pair": "Rh–Rh", "distance_Å": 5.06, "neighbours": 6, "spins": "parallel", "J_meV": -3.8}]}, "ground_state": {"method": "r²SCAN+U", "program": "dft", "energy_above_hull_meV_per_atom": 98, "magnetic_order": "antiferromagnetic"}, "notes_on_the_results": {"notes": ["In this calculation it is an insulator, with a gap of 0.49 eV. That is judged on a k-mesh, between whose points so narrow a gap may close.", "All of one atom's couplings add up to: Fe +91.8, Rh +76.5 meV. In such a sum each counts as positive where it favours this order. The model fades them out between 7 and 14 Å, and each sum is of the faded ones, though the chief couplings are given whole. In the model, parallel spins lie 101 meV per spin above this order, with the structure held.", "In the model this order is stable against every small turn, so no spiral, canting or other order lies lower.", "The response is on a k-mesh of 147 points, with a smearing of 0.05 eV.", "Moments on 4d and 5d elements, here Rh, often shrink when they're turned far, which this model leaves out.", "With the same couplings, quantum spins that all had one S would have mean-field and Curie–Weiss temperatures (S + 1)/S times as large as these classical ones. But the model's moments differ in size, and if the real spins do too, no such factor holds.", "For Cr, Mn, Fe and Ni, r²SCAN's couplings are usually too strong (judging by Alaei et al., arXiv:2504.15764). Classical spins order too low, which partly hides that in the temperature.", "The remaining notes are on the crystal's structure and ground state.", "The crystal's relaxation began in space group C2 with 9 atoms in the primitive cell, and ended within 0.03 Å of the higher symmetry of space group P312.", "Against the structure on which the magnetic orders were first compared, the lowest one's relaxation strains the crystal by up to 1.6% and shifts atoms by up to 0.07 Å.", "The crystal has moments on Rh, which has no U, and in our tests on such compounds the gap in r²SCAN+U was typically a third of HSE06's.", "The ground state leaves out spin–orbit coupling, which is strong on Rh, and can change or remove the moments, and with them the order and any gap."]}, "run_times": {"this_property": ["r²SCAN single point (18 atoms, 75 k-points, spin-polarised, light settings): 1.9 min on 4 vCPUs (AMD EPYC).", "r²SCAN single point with exchange couplings (18 atoms, 147 k-points, spin-polarised): 10 min on 16 vCPUs (Intel Xeon).", "UppASD, classical Heisenberg Monte Carlo temperature scan with the model's ground state and spin waves (4 spins and 398 couplings per cell, supercells of some thousands of spins): 2.6 min on 2 vCPUs (AMD EPYC).", "Together these used 2.9 vCPU-hours."]}}